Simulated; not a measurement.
{"formula": "Y3Ir2PtIn3", "space_group": "P-62m", "property": "Bader charges", "method": {"name": "r²SCAN, with Bader's analysis of the density", "program": "our DFT code", "known_error": "In our tests on over 100 crystals, our DFT code's and VASP's mean charges of an element differed by 0.01 e in the median, and by about 0.3 e at most, in perchlorates, where our DFT code's match a calculation with all the electrons."}, "notes": ["A Bader charge is not an oxidation state: in a salt it's usually smaller, and in an alloy it also counts how the atoms share the space.", "Our own script averages the atoms' charges, and gives any maximum of the density on a bond between two like atoms of a non-metal or metalloid to those atoms.", "Electrons between the atoms, as in an electride, count as an atom's unless the density has a maximum there.", "The values leave out spin–orbit coupling."], "structure": {"cell": {"a": 7.508, "c": 3.936}, "sites": [["Y", "3f", 0.4089, 0, 0], ["Ir", "2d", "1/3", "2/3", 0.5], ["Pt", "1a", 0, 0, 0], ["In", "3g", 0.7412, 0, 0.5]], "relaxed_in": "r²SCAN", "starting_structure": "a calculated one from the Open Quantum Materials Database"}, "values": {"mean_charges_e": {"Y": 1.71, "Ir": -1.95, "Pt": -1.66, "In": 0.14}, "mean_basin_volumes_Å3": {"Y": 15.2, "Ir": 29.3, "Pt": 25.6, "In": 20.8}}, "ground_state": {"method": "r²SCAN", "program": "our DFT code", "energy_above_hull_meV_per_atom": 6, "magnetic_order": "none"}, "run_times": {"this_property": ["Our DFT code, r²SCAN single point with Bader charges (9 atoms, 637 k-points): 22 s on 4 vCPUs (AMD EPYC)."]}}